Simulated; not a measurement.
{"material": "amorphous SiO₂/largely crystalline HfO₂ with an oxide layer of Ge, at 3.6×10¹⁴ cations/cm²", "family": "thinner and thicker dipole layers between amorphous silica and largely crystalline hafnia", "design": {"dopant": "Ge", "codopant": null, "share": 50, "cations": 4}, "added_cations_1e14_per_cm2": {"Ge": 3.63}, "method": "Learned potentials made this structure. NEP89 quenched the two films, and PET-MAD relaxed them, and then, with every mass set to 25 u, melted the middle of the stack at 5000 K, held it at 3200 K for 4.5 ps, cooled it to 1400 K in 9 ps and then to 100 K, and relaxed it. r²SCAN at 500 eV (PAW, Γ point, dipole correction) then relaxed it for up to 12 steps, towards 0.12 eV/Å. Atoms tagged 0 stayed where the potentials put them, and those tagged 2 moved as one body. The undoped stacks' and crystalline oxides' values were calculated beforehand in the DFT code, with the same PAW files. A threshold shift is the vacuum step of a blank, which is the same stack with a layer of HfO₂, less this stack's. The blank's layer has as many cations as this one. What HSE06 adds to the blank is taken from a blank with eight. No cell was tested for whether bonds still join the silica to the hafnia.", "check_against_measurements": "At this dose the method failed its check. With La, Al and Y, mean shifts from the blank were 0.165 V off, where predicting no shift gives 0.166, though the three came out in the measured order. From the stack with no layer, which wasn't the check's zero, they were 0.05 V off. The measured values were interpolated or scaled from other doses, and the other elements and quantities are unchecked at this one. No measured shift was compared for Ge.", "limits": "There is no silicon channel, gate metal or fixed charge, and the layer was put at the interface by hand. The potentials have no explicit long-range electrostatics. PET-MAD's energies favour large dipoles more than r²SCAN's do, so it probably exaggerates differences between layers. The slab's free faces can set its gap. The melt's height is fixed by an assumed volume for each oxide, which the added thickness mostly repeats.", "note": "This is one small glass. Its step scatters from glass to glass by 0.6 to 1.2 V, depending on the layer, so only the mean of many is a prediction. A state's shares are as the DFT code divides it among the atoms, and another division would give other shares.", "zero_of_the_shifts": "The blank only adds HfO₂ to HfO₂, which should shift nothing, yet its vacuum step lies 0.21 ± 0.05 V from that of the stack with no layer, for an unknown cause. So the zero of these shifts is unsure by about that much, and those from the blank were mostly more negative than the measured ones.", "threshold_shift_of_all_cells_V": {"mean": 0.013, "standard_error": 0.075, "cells": 125, "mean_from_the_stack_with_no_layer": 0.232}, "r2SCAN": {"vacuum_step_hafnia_less_silica_eV": -1.915, "slab_gap_eV": 4.075, "highest_filled_state_shares": {"Si": 0.01, "O": 0.95, "Hf": 0.04, "Ge": 0.01}, "lowest_empty_state_shares": {"Si": 0.0, "O": 0.41, "Hf": 0.59, "Ge": 0.01}, "threshold_shift_V": 0.37, "largest_force_left_eV_per_angstrom": 0.112, "dopants": {"Ge": {"effective_coordination_number": 4.18, "oxygen_bond_angstrom": 1.764, "share_of_its_oxygens_on_Si": 0.19, "share_of_its_oxygens_on_Hf": 0.75}}, "Si_O_Si_bridges": 44, "oxygens_on_one_Si": 8, "O_O_bonds": 0}, "structure_from_the_learned_potentials": {"cell_angstrom": [10.5, 10.5, 28.0], "elements": "Si O Si Si Si O O O O Si O O Si O O O O O Si O O Si O O Si Si O Si O Si O O O O Si O O Si O Si O O O Si Si O Si Si Si O Si O O O Si O O O O O O O O Si O O O O O Si O O O Hf Hf Hf Hf Hf Hf O Hf O Hf O O O O O Hf Hf O O O O Hf O O O Hf O O O O O Hf O O O O Hf Hf Hf Hf O O O O O O O O Hf O Hf O O O Hf O O O O Hf O O O O Hf O Hf O O Hf O Ge O Ge Ge O O Ge O O O O O", "tags": "111101100011101111100011001001100010010001111001001111000110010000110111121221211111212122211222211112121211212212112211112112211122112222221222111111111111", "positions_angstrom": [[9.312, 8.747, 11.766], [8.74, 10.215, 12.026], [7.593, 6.746, 13.423], [2.64, 7.854, 9.442], [8.864, 7.868, 6.432], [9.908, 2.007, 11.936], [0.471, 6.193, 12.839], [5.533, 2.681, 6.769], [7.373, 4.471, 6.129], [2.384, 2.802, 8.985], [5.721, 1.143, 19.024], [9.346, 3.963, 10.408], [5.682, 6.649, 11.125], [10.433, 10.126, 8.66], [3.296, 9.365, 9.555], [8.701, 1.229, 9.818], [8.973, 8.313, 10.251], [3.264, 1.63, 9.737], [7.859, 7.465, 9.454], [9.747, 3.645, 5.48], [7.304, 3.575, 8.573], [9.928, 2.061, 5.86], [10.3, 3.836, 14.312], [0.398, 8.763, 12.06], [4.35, 5.27, 8.889], [6.373, 3.944, 7.28], [2.007, 7.23, 10.807], [0.784, 9.171, 7.648], [3.167, 4.187, 8.77], [0.846, 4.73, 13.41], [1.126, 3.9, 12.055], [6.188, 0.344, 5.75], [8.029, 0.079, 7.596], [1.421, 7.861, 8.334], [0.101, 3.178, 11.044], [2.064, 2.247, 7.521], [4.922, 0.519, 8.103], [5.811, 0.879, 12.137], [10.311, 8.581, 6.511], [8.949, 4.845, 6.262], [3.718, 6.763, 8.969], [2.088, 4.812, 14.433], [8.729, 7.657, 12.748], [8.542, 4.502, 9.128], [4.164, 0.278, 9.535], [1.906, 10.106, 6.965], [2.13, 1.106, 6.388], [8.596, 1.188, 11.422], [5.07, 1.144, 6.603], [5.334, 5.141, 7.621], [4.032, 7.576, 13.52], [6.864, 7.779, 14.401], [5.234, 0.215, 10.761], [7.978, 5.886, 9.676], [7.746, 10.481, 5.99], [3.649, 1.097, 5.805], [9.071, 6.394, 5.757], [5.142, 5.31, 10.329], [4.606, 1.855, 12.678], [9.815, 1.931, 7.489], [0.899, 1.515, 5.39], [2.428, 7.701, 13.391], [9.45, 4.824, 7.819], [9.256, 0.728, 8.428], [8.181, 7.773, 7.917], [7.981, 8.925, 5.55], [6.715, 6.102, 12.23], [7.142, 1.776, 11.791], [8.751, 1.072, 5.273], [1.328, 7.461, 12.254], [6.373, 7.723, 10.074], [0.998, 2.828, 9.772], [1.014, 0.706, 16.802], [7.008, 9.156, 22.298], [8.666, 7.458, 17.451], [8.758, 6.572, 21.199], [5.256, 1.32, 21.196], [3.744, 4.613, 18.584], [5.256, 6.57, 21.2], [5.483, 3.666, 18.1], [7.077, 4.9, 18.634], [10.387, 3.231, 16.847], [6.122, 9.483, 15.039], [1.377, 1.9, 19.136], [1.755, 10.451, 22.668], [4.849, 0.908, 15.36], [0.011, 5.163, 20.72], [1.983, 7.16, 19.157], [0.007, 9.159, 22.299], [1.756, 6.57, 21.204], [0.003, 10.413, 20.715], [1.816, 9.982, 18.909], [9.29, 1.066, 15.317], [3.505, 10.408, 20.712], [0.007, 3.906, 22.301], [7.008, 2.433, 20.909], [1.754, 2.757, 22.724], [3.318, 5.458, 16.764], [8.9, 4.637, 15.786], [7.542, 5.754, 16.873], [8.674, 3.748, 18.972], [8.758, 8.008, 22.726], [2.232, 1.82, 14.363], [5.256, 10.449, 22.669], [6.801, 9.865, 18.606], [0.008, 7.689, 20.908], [6.852, 0.555, 16.745], [4.499, 3.446, 15.115], [8.755, 10.449, 22.673], [3.395, 8.729, 18.708], [8.758, 1.321, 21.198], [3.507, 9.156, 22.297], [10.38, 10.018, 18.487], [1.756, 8.01, 22.727], [5.336, 8.716, 19.024], [3.848, 0.129, 17.64], [7.009, 10.406, 20.713], [3.506, 7.682, 20.911], [3.258, 2.612, 17.563], [8.659, 9.049, 18.924], [4.498, 6.151, 14.184], [5.153, 1.831, 17.244], [0.006, 2.441, 20.906], [0.514, 2.058, 15.332], [1.603, 4.8, 18.466], [7.008, 7.683, 20.91], [8.754, 5.199, 22.67], [1.494, 6.704, 17.317], [9.028, 1.09, 18.287], [0.058, 8.362, 17.36], [5.257, 2.757, 22.723], [3.503, 5.156, 20.717], [0.12, 3.559, 18.881], [5.189, 5.958, 19.073], [7.004, 5.157, 20.715], [3.506, 2.434, 20.909], [5.255, 5.198, 22.673], [3.505, 3.905, 22.3], [8.758, 2.757, 22.726], [1.754, 1.322, 21.195], [8.513, 6.437, 19.117], [5.257, 8.008, 22.723], [7.007, 3.905, 22.298], [1.756, 5.2, 22.68], [8.341, 1.557, 16.707], [4.605, 7.531, 11.986], [2.368, 1.042, 17.902], [3.675, 4.98, 15.116], [6.301, 10.359, 13.278], [10.126, 6.051, 16.554], [3.96, 1.936, 14.282], [8.238, 5.503, 14.196], [2.878, 8.037, 16.951], [7.135, 8.644, 16.867], [7.616, 3.103, 16.415], [4.404, 8.768, 14.516]]}, "structure_after_r2SCAN": {"cell_angstrom": [10.5, 10.5, 28.0], "elements": "Si O Si Si Si O O O O Si O O Si O O O O O Si O O Si O O Si Si O Si O Si O O O O Si O O Si O Si O O O Si Si O Si Si Si O Si O O O Si O O O O O O O O Si O O O O O Si O O O Hf Hf Hf Hf Hf Hf O Hf O Hf O O O O O Hf Hf O O O O Hf O O O Hf O O O O O Hf O O O O Hf Hf Hf Hf O O O O O O O O Hf O Hf O O O Hf O O O O Hf O O O O Hf O Hf O O Hf O Ge O Ge Ge O O Ge O O O O O", "tags": "111101100011101111100011001001100010010001111001001111000110010000110111121221211111212122211222211112121211212212112211112112211122112222221222111111111111", "positions_angstrom": [[9.256, 8.821, 11.787], [8.685, 10.291, 12.032], [7.507, 6.89, 13.426], [2.645, 7.865, 9.429], [8.864, 7.868, 6.432], [9.882, 2.054, 11.938], [0.356, 6.268, 12.755], [5.533, 2.681, 6.769], [7.373, 4.471, 6.129], [2.384, 2.802, 8.985], [5.517, 1.284, 19.004], [9.338, 3.992, 10.396], [5.628, 6.702, 11.084], [10.433, 10.126, 8.66], [3.305, 9.371, 9.551], [8.7, 1.249, 9.813], [8.876, 8.33, 10.3], [3.251, 1.628, 9.734], [7.814, 7.479, 9.444], [9.747, 3.645, 5.48], [7.304, 3.575, 8.573], [9.928, 2.061, 5.86], [10.176, 3.967, 14.286], [0.357, 8.837, 12.003], [4.35, 5.27, 8.889], [6.373, 3.944, 7.28], [1.98, 7.259, 10.782], [0.784, 9.171, 7.648], [3.167, 4.187, 8.77], [0.737, 4.826, 13.375], [1.086, 3.961, 12.059], [6.188, 0.344, 5.75], [8.029, 0.079, 7.596], [1.421, 7.861, 8.334], [0.09, 3.214, 11.038], [2.064, 2.247, 7.521], [4.922, 0.519, 8.103], [5.761, 1.003, 12.129], [10.311, 8.581, 6.511], [8.949, 4.845, 6.262], [3.718, 6.763, 8.969], [1.966, 4.971, 14.404], [8.701, 7.811, 12.872], [8.529, 4.523, 9.122], [4.162, 0.29, 9.533], [1.906, 10.106, 6.965], [2.13, 1.106, 6.388], [8.557, 1.257, 11.415], [5.07, 1.144, 6.603], [5.334, 5.141, 7.621], [3.956, 7.649, 13.465], [6.714, 7.906, 14.374], [5.216, 0.271, 10.774], [7.95, 5.901, 9.668], [7.746, 10.481, 5.99], [3.649, 1.097, 5.805], [9.071, 6.394, 5.757], [5.121, 5.319, 10.341], [4.54, 1.975, 12.654], [9.815, 1.931, 7.489], [0.899, 1.515, 5.39], [2.349, 7.725, 13.35], [9.45, 4.824, 7.819], [9.256, 0.728, 8.428], [8.181, 7.773, 7.917], [7.981, 8.925, 5.55], [6.703, 6.249, 12.183], [7.107, 1.875, 11.768], [8.751, 1.072, 5.273], [1.259, 7.514, 12.198], [6.299, 7.741, 9.989], [1.007, 2.848, 9.787], [0.825, 0.839, 16.764], [6.794, 9.3, 22.268], [8.473, 7.592, 17.426], [8.544, 6.716, 21.169], [5.042, 1.464, 21.166], [3.544, 4.758, 18.546], [5.042, 6.713, 21.17], [5.283, 3.801, 18.083], [6.87, 5.04, 18.598], [10.217, 3.337, 16.793], [5.963, 9.608, 15.021], [1.171, 2.043, 19.108], [1.541, 10.595, 22.638], [4.669, 1.012, 15.34], [-0.203, 5.307, 20.69], [1.776, 7.309, 19.124], [-0.206, 9.303, 22.269], [1.542, 6.714, 21.174], [-0.21, 10.556, 20.685], [1.615, 10.119, 18.884], [9.094, 1.193, 15.276], [3.291, 10.552, 20.682], [-0.207, 4.05, 22.271], [6.794, 2.577, 20.879], [1.541, 2.901, 22.694], [3.174, 5.594, 16.726], [8.742, 4.756, 15.777], [7.373, 5.88, 16.847], [8.475, 3.89, 18.914], [8.544, 8.152, 22.696], [2.09, 1.967, 14.33], [5.042, 10.593, 22.639], [6.605, 10.004, 18.589], [-0.206, 7.833, 20.879], [6.667, 0.692, 16.74], [4.351, 3.554, 15.087], [8.541, 10.593, 22.643], [3.198, 8.872, 18.683], [8.544, 1.465, 21.168], [3.293, 9.3, 22.267], [10.178, 10.149, 18.478], [1.543, 8.154, 22.697], [5.138, 8.867, 19.007], [3.652, 0.269, 17.629], [6.795, 10.55, 20.683], [3.292, 7.826, 20.881], [3.063, 2.749, 17.54], [8.459, 9.188, 18.916], [4.432, 6.247, 14.172], [4.958, 1.965, 17.219], [-0.208, 2.584, 20.876], [0.339, 2.151, 15.274], [1.407, 4.935, 18.431], [6.794, 7.827, 20.88], [8.54, 5.342, 22.64], [1.307, 6.85, 17.282], [8.848, 1.228, 18.252], [-0.14, 8.494, 17.352], [5.043, 2.901, 22.693], [3.289, 5.3, 20.687], [-0.079, 3.692, 18.826], [4.982, 6.106, 19.041], [6.79, 5.301, 20.685], [3.292, 2.578, 20.879], [5.041, 5.342, 22.643], [3.292, 4.049, 22.27], [8.544, 2.901, 22.696], [1.54, 1.466, 21.165], [8.288, 6.585, 19.094], [5.043, 8.152, 22.694], [6.793, 4.048, 22.268], [1.543, 5.344, 22.65], [8.152, 1.686, 16.671], [4.537, 7.576, 11.936], [2.168, 1.182, 17.872], [3.55, 5.101, 15.086], [6.237, 10.516, 13.302], [9.945, 6.171, 16.56], [3.822, 2.047, 14.234], [8.105, 5.627, 14.197], [2.688, 8.184, 16.928], [6.943, 8.782, 16.852], [7.432, 3.233, 16.377], [4.275, 8.899, 14.411]]}, "run_times": ["melt and quench of 2 cells with the learned potential PET-MAD, 64 runs (156 atoms): 2,518 to 5,607 s each on 4 vCPUs (AMD EPYC, Intel Xeon).", "r²SCAN relaxation, 128 runs (156 atoms): 89 to 1,239 s each on 16 vCPUs (AMD EPYC, Intel Xeon).", "HSE06 single point, 3 runs (156 atoms): 444 to 1,556 s each on 16 vCPUs (AMD EPYC, Intel Xeon)."]}